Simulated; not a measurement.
{"material": "amorphous Sm₀.₉Al₀.₁O₁.₅ on GaN", "family": "amorphous insulators on GaN and silicon carbide", "design": {"channel": "GaN", "host": "Sm", "guest": "Al", "share": 0.1, "nitrogen": 0}, "what": "one periodic stack of amorphous Sm₀.₉Al₀.₁O₁.₅ and GaN(0001), with two interfaces", "formula": "Al4Ga120Sm36H18N120O69", "method": "Quenched from the melt with the learned potential PET-MAD, and partly relaxed in r²SCAN (our DFT code) with the channel's inner planes held. The barriers use this stack's line-up, HSE06 edges for the channel, and dielectric-dependent PBE0 edges for the vibrating glass. The channel is two mirrored halves, whose backs are capped with hydrogen and face each other across a gap.", "check_against_measurements": {"summary": "Barriers for holes were compared with 18 photoemission values from three groups, mostly of simple oxides on GaN. A change of insulator within one group's values was 0.63 eV off, against 1.03 eV for predicting no change, but among the metal oxides alone it was hardly better than predicting no change. Barriers for electrons failed the same check (1.6 eV off, no better than no change), and oxynitrides, the interface's own dipole and the other properties are unchecked.", "properties": {"barrier for holes": {"bar": "missed, with an error in a change of 0.63 eV, where 0.5 was allowed and predicting no change gives 1.03", "least_change_taken_as_resolved": "0.65 eV"}}, "failed": {"barrier for electrons": "an error in a change of 1.63 eV, against a bar of 0.50 and 1.60 for predicting no change"}}, "known_limit": "Against 12 measured cases on GaN and SiC, ten of this method's conduction edges were within about 0.8 eV, as often high as low. MgO's was about 3 eV too low, and that of an oxide of Al and Ti 1.5 eV too high. So a change in the barrier for electrons between insulators was no better than predicting none. Where our DFT code holds a lanthanide's 4f shell in the core, it uses pslibrary's PAW files with an added f projector. That projector was set by agreement with VASP, so a repeat in VASP isn't wholly independent.", "caveats": ["The learned potential treated Sm as Y. DFT has Sm with its 4f shell in the core, so the edges leave out any 4f levels.", "By our own rule, a cell is partly crystallised if its cations' strongest Bragg peak is over half a perfect crystal's. Glassy ones have 0.15 to 0.4 of it, and some lie between.", "The hybrid's gaps of these glasses can miss those of real films by about 2 eV either way. Silica's is 9.9 eV against a measured 8.9 (Afanas'ev and Stesmans, 2000), and MgO's barriers on GaN are 2.3 eV for holes and 0.1 for electrons, against a measured 1.2 and 2.8 (Supardan and colleagues, 2019)."], "quench_ps": 13.8, "partly_crystallised": false, "strongest_bragg_peak_of_the_cations": 0.265, "barriers_ev": {"electrons": 1.439, "holes": 0.743}, "r2scan_gap_at_one_k_point_ev": 2.402, "largest_force_left_ev_angstrom": 0.281, "structure_from_learned_potential": {"lattice_angstrom": [[9.567, 5.524, 0.0], [-9.567, 5.524, 0.0], [0.0, 0.0, 45.655]], "sites_fractional": [["Ga", 0.0083, 0.5027, 0.6138], ["Ga", 0.1691, 0.8319, 0.6164], ["Ga", 0.0023, 0.9966, 0.6179], ["Ga", 0.165, 0.3297, 0.6079], ["Ga", 0.3386, 0.6649, 0.6149], ["Ga", 0.3391, 0.1637, 0.6131], ["Ga", 0.5019, 0.4977, 0.6109], ["Ga", 0.677, 0.8372, 0.6156], ["Ga", 0.5007, 0.9921, 0.6141], ["Ga", 0.6708, 0.3361, 0.6128], ["Ga", 0.8355, 0.6657, 0.6157], ["Ga", 0.8308, 0.168, 0.6155], ["N", 0.1743, 0.669, 0.6005], ["N", 0.3344, 0.9942, 0.6001], ["N", 0.1682, 0.1631, 0.6016], ["N", 0.3316, 0.497, 0.5993], ["N", 0.5057, 0.8287, 0.6005], ["N", 0.5024, 0.3307, 0.5987], ["N", 0.6706, 0.668, 0.6004], ["N", 0.8422, 0.006, 0.6014], ["N", 0.665, 0.1647, 0.6003], ["N", 0.8398, 0.5019, 0.6004], ["N", 0.0022, 0.8334, 0.6017], ["N", 0.9993, 0.331, 0.5998], ["Ga", 0.1681, 0.6678, 0.5579], ["Ga", 0.3333, 0.998, 0.5577], ["Ga", 0.1661, 0.1639, 0.5574], ["Ga", 0.3338, 0.5013, 0.5564], ["Ga", 0.5011, 0.8328, 0.5578], ["Ga", 0.5005, 0.3324, 0.5567], ["Ga", 0.6685, 0.6683, 0.5577], ["Ga", 0.8349, 0.001, 0.5585], ["Ga", 0.6661, 0.166, 0.5577], ["Ga", 0.8342, 0.5009, 0.5577], ["Ga", 0.0005, 0.8334, 0.5586], ["Ga", 0.998, 0.3328, 0.5568], ["N", 0.0, 0.5, 0.5436], ["N", 0.1667, 0.8333, 0.5436], ["N", 0.0, 0.0, 0.5436], ["N", 0.1667, 0.3333, 0.5436], ["N", 0.3333, 0.6667, 0.5436], ["N", 0.3333, 0.1667, 0.5436], ["N", 0.5, 0.5, 0.5436], ["N", 0.6667, 0.8333, 0.5436], ["N", 0.5, 0.0, 0.5436], ["N", 0.6667, 0.3333, 0.5436], ["N", 0.8333, 0.6667, 0.5436], ["N", 0.8333, 0.1667, 0.5436], ["Ga", 0.0, 0.5, 0.5008], ["Ga", 0.1667, 0.8333, 0.5008], ["Ga", 0.0, 0.0, 0.5008], ["Ga", 0.1667, 0.3333, 0.5008], ["Ga", 0.3333, 0.6667, 0.5008], ["Ga", 0.3333, 0.1667, 0.5008], ["Ga", 0.5, 0.5, 0.5008], ["Ga", 0.6667, 0.8333, 0.5008], ["Ga", 0.5, 0.0, 0.5008], ["Ga", 0.6667, 0.3333, 0.5008], ["Ga", 0.8333, 0.6667, 0.5008], ["Ga", 0.8333, 0.1667, 0.5008], ["N", 0.1667, 0.6667, 0.4868], ["N", 0.3333, 1.0, 0.4868], ["N", 0.1667, 0.1667, 0.4868], ["N", 0.3333, 0.5, 0.4868], ["N", 0.5, 0.8333, 0.4868], ["N", 0.5, 0.3333, 0.4868], ["N", 0.6667, 0.6667, 0.4868], ["N", 0.8333, 1.0, 0.4868], ["N", 0.6667, 0.1667, 0.4868], ["N", 0.8333, 0.5, 0.4868], ["N", 0.0, 0.8333, 0.4868], ["N", 1.0, 0.3333, 0.4868], ["Ga", 0.1667, 0.6667, 0.4439], ["Ga", 0.3333, 1.0, 0.4439], ["Ga", 0.1667, 0.1667, 0.4439], ["Ga", 0.3333, 0.5, 0.4439], ["Ga", 0.5, 0.8333, 0.4439], ["Ga", 0.5, 0.3333, 0.4439], ["Ga", 0.6667, 0.6667, 0.4439], ["Ga", 0.8333, 1.0, 0.4439], ["Ga", 0.6667, 0.1667, 0.4439], ["Ga", 0.8333, 0.5, 0.4439], ["Ga", 0.0, 0.8333, 0.4439], ["Ga", 1.0, 0.3333, 0.4439], ["N", 0.0, 0.5, 0.4299], ["N", 0.1667, 0.8333, 0.4299], ["N", 0.0, 0.0, 0.4299], ["N", 0.1667, 0.3333, 0.4299], ["N", 0.3333, 0.6667, 0.4299], ["N", 0.3333, 0.1667, 0.4299], ["N", 0.5, 0.5, 0.4299], ["N", 0.6667, 0.8333, 0.4299], ["N", 0.5, 0.0, 0.4299], ["N", 0.6667, 0.3333, 0.4299], ["N", 0.8333, 0.6667, 0.4299], ["N", 0.8333, 0.1667, 0.4299], ["Ga", 0.0, 0.5, 0.387], ["Ga", 0.1667, 0.8333, 0.387], ["Ga", 0.0, 0.0, 0.387], ["Ga", 0.1667, 0.3333, 0.387], ["Ga", 0.3333, 0.6667, 0.387], ["Ga", 0.3333, 0.1667, 0.387], ["Ga", 0.5, 0.5, 0.387], ["Ga", 0.6667, 0.8333, 0.387], ["Ga", 0.5, 0.0, 0.387], ["Ga", 0.6667, 0.3333, 0.387], ["Ga", 0.8333, 0.6667, 0.387], ["Ga", 0.8333, 0.1667, 0.387], ["N", 0.1667, 0.6667, 0.373], ["N", 0.3333, 1.0, 0.373], ["N", 0.1667, 0.1667, 0.373], ["N", 0.3333, 0.5, 0.373], ["N", 0.5, 0.8333, 0.373], ["N", 0.5, 0.3333, 0.373], ["N", 0.6667, 0.6667, 0.373], ["N", 0.8333, 1.0, 0.373], ["N", 0.6667, 0.1667, 0.373], ["N", 0.8333, 0.5, 0.373], ["N", 0.0, 0.8333, 0.373], ["N", 1.0, 0.3333, 0.373], ["H", 0.3333, 1.0, 0.3506], ["H", 0.1667, 0.1667, 0.3506], ["H", 0.3333, 0.5, 0.3506], ["H", 0.5, 0.8333, 0.3506], ["H", 0.6667, 0.6667, 0.3506], ["H", 0.6667, 0.1667, 0.3506], ["H", 0.8333, 0.5, 0.3506], ["H", 0.0, 0.8333, 0.3506], ["H", 1.0, 0.3333, 0.3506], ["Ga", 0.0027, 0.5124, 0.9992], ["Ga", 0.1681, 0.8293, 0.0026], ["Ga", 0.0058, 0.9938, 0.998], ["Ga", 0.1641, 0.3348, 0.0084], ["Ga", 0.3314, 0.659, 0.9981], ["Ga", 0.3394, 0.1815, 0.0002], ["Ga", 0.5064, 0.5027, 0.998], ["Ga", 0.6658, 0.831, 0.9937], ["Ga", 0.4944, 0.0036, 0.9983], ["Ga", 0.6731, 0.3366, 0.0016], ["Ga", 0.8237, 0.669, 0.0023], ["Ga", 0.8309, 0.162, 0.9978], ["N", 0.1717, 0.6649, 0.0154], ["N", 0.3308, 0.0072, 0.0139], ["N", 0.1647, 0.1665, 0.0141], ["N", 0.3364, 0.4964, 0.0146], ["N", 0.4975, 0.8337, 0.0108], ["N", 0.5066, 0.3391, 0.0146], ["N", 0.6571, 0.6699, 0.0151], ["N", 0.8362, 0.9966, 0.0109], ["N", 0.6674, 0.1638, 0.0136], ["N", 0.8363, 0.5068, 0.0151], ["N", 0.0007, 0.8311, 0.015], ["N", 0.9955, 0.3357, 0.0126], ["Ga", 0.1677, 0.666, 0.0573], ["Ga", 0.3338, 0.0011, 0.0567], ["Ga", 0.1662, 0.1642, 0.0576], ["Ga", 0.3367, 0.5022, 0.0575], ["Ga", 0.5006, 0.8335, 0.0548], ["Ga", 0.5012, 0.3349, 0.0569], ["Ga", 0.6646, 0.6676, 0.0569], ["Ga", 0.8328, 0.998, 0.055], ["Ga", 0.6663, 0.1656, 0.0564], ["Ga", 0.8339, 0.5014, 0.0572], ["Ga", 0.0, 0.8331, 0.0572], ["Ga", 0.9967, 0.3335, 0.0571], ["N", 0.0, 0.5, 0.0709], ["N", 0.1667, 0.8333, 0.0709], ["N", 0.0, 0.0, 0.0709], ["N", 0.1667, 0.3333, 0.0709], ["N", 0.3333, 0.6667, 0.0709], ["N", 0.3333, 0.1667, 0.0709], ["N", 0.5, 0.5, 0.0709], ["N", 0.6667, 0.8333, 0.0709], ["N", 0.5, 0.0, 0.0709], ["N", 0.6667, 0.3333, 0.0709], ["N", 0.8333, 0.6667, 0.0709], ["N", 0.8333, 0.1667, 0.0709], ["Ga", 0.0, 0.5, 0.1138], ["Ga", 0.1667, 0.8333, 0.1138], ["Ga", 0.0, 0.0, 0.1138], ["Ga", 0.1667, 0.3333, 0.1138], ["Ga", 0.3333, 0.6667, 0.1138], ["Ga", 0.3333, 0.1667, 0.1138], ["Ga", 0.5, 0.5, 0.1138], ["Ga", 0.6667, 0.8333, 0.1138], ["Ga", 0.5, 0.0, 0.1138], ["Ga", 0.6667, 0.3333, 0.1138], ["Ga", 0.8333, 0.6667, 0.1138], ["Ga", 0.8333, 0.1667, 0.1138], ["N", 0.1667, 0.6667, 0.1278], ["N", 0.3333, 1.0, 0.1278], ["N", 0.1667, 0.1667, 0.1278], ["N", 0.3333, 0.5, 0.1278], ["N", 0.5, 0.8333, 0.1278], ["N", 0.5, 0.3333, 0.1278], ["N", 0.6667, 0.6667, 0.1278], ["N", 0.8333, 1.0, 0.1278], ["N", 0.6667, 0.1667, 0.1278], ["N", 0.8333, 0.5, 0.1278], ["N", 0.0, 0.8333, 0.1278], ["N", 1.0, 0.3333, 0.1278], ["Ga", 0.1667, 0.6667, 0.1707], ["Ga", 0.3333, 1.0, 0.1707], ["Ga", 0.1667, 0.1667, 0.1707], ["Ga", 0.3333, 0.5, 0.1707], ["Ga", 0.5, 0.8333, 0.1707], ["Ga", 0.5, 0.3333, 0.1707], ["Ga", 0.6667, 0.6667, 0.1707], ["Ga", 0.8333, 1.0, 0.1707], ["Ga", 0.6667, 0.1667, 0.1707], ["Ga", 0.8333, 0.5, 0.1707], ["Ga", 0.0, 0.8333, 0.1707], ["Ga", 1.0, 0.3333, 0.1707], ["N", 0.0, 0.5, 0.1847], ["N", 0.1667, 0.8333, 0.1847], ["N", 0.0, 0.0, 0.1847], ["N", 0.1667, 0.3333, 0.1847], ["N", 0.3333, 0.6667, 0.1847], ["N", 0.3333, 0.1667, 0.1847], ["N", 0.5, 0.5, 0.1847], ["N", 0.6667, 0.8333, 0.1847], ["N", 0.5, 0.0, 0.1847], ["N", 0.6667, 0.3333, 0.1847], ["N", 0.8333, 0.6667, 0.1847], ["N", 0.8333, 0.1667, 0.1847], ["Ga", 0.0, 0.5, 0.2275], ["Ga", 0.1667, 0.8333, 0.2275], ["Ga", 0.0, 0.0, 0.2275], ["Ga", 0.1667, 0.3333, 0.2275], ["Ga", 0.3333, 0.6667, 0.2275], ["Ga", 0.3333, 0.1667, 0.2275], ["Ga", 0.5, 0.5, 0.2275], ["Ga", 0.6667, 0.8333, 0.2275], ["Ga", 0.5, 0.0, 0.2275], ["Ga", 0.6667, 0.3333, 0.2275], ["Ga", 0.8333, 0.6667, 0.2275], ["Ga", 0.8333, 0.1667, 0.2275], ["N", 0.1667, 0.6667, 0.2416], ["N", 0.3333, 1.0, 0.2416], ["N", 0.1667, 0.1667, 0.2416], ["N", 0.3333, 0.5, 0.2416], ["N", 0.5, 0.8333, 0.2416], ["N", 0.5, 0.3333, 0.2416], ["N", 0.6667, 0.6667, 0.2416], ["N", 0.8333, 1.0, 0.2416], ["N", 0.6667, 0.1667, 0.2416], ["N", 0.8333, 0.5, 0.2416], ["N", 0.0, 0.8333, 0.2416], ["N", 1.0, 0.3333, 0.2416], ["H", 0.3333, 1.0, 0.2639], ["H", 0.1667, 0.1667, 0.2639], ["H", 0.3333, 0.5, 0.2639], ["H", 0.5, 0.8333, 0.2639], ["H", 0.6667, 0.6667, 0.2639], ["H", 0.6667, 0.1667, 0.2639], ["H", 0.8333, 0.5, 0.2639], ["H", 0.0, 0.8333, 0.2639], ["H", 1.0, 0.3333, 0.2639], ["Sm", 0.2103, 0.1363, 0.6882], ["Sm", 0.3686, 0.0746, 0.806], ["O", 0.2948, 0.5585, 0.9002], ["O", 0.7019, 0.3535, 0.9626], ["O", 0.3645, 0.8628, 0.8312], ["O", 0.7099, 0.4137, 0.7117], ["Sm", 0.6783, 0.7508, 0.7441], ["O", 0.6964, 0.3103, 0.7694], ["O", 0.7791, 0.0447, 0.8955], ["O", 0.1111, 0.1534, 0.7963], ["Al", 0.7753, 0.907, 0.8721], ["O", 0.0355, 0.4974, 0.653], ["O", 0.8223, 0.1904, 0.6554], ["Sm", 0.9106, 0.5894, 0.875], ["O", 0.058, 0.7783, 0.8496], ["Sm", 0.272, 0.0157, 0.9414], ["O", 0.3211, 0.1184, 0.7596], ["O", 0.3411, 0.1433, 0.6525], ["O", 0.5087, 0.15, 0.8451], ["Sm", 0.5365, 0.829, 0.6834], ["Sm", 0.1848, 0.6648, 0.6824], ["O", 0.499, 0.0171, 0.7759], ["Sm", 0.7114, 0.1914, 0.8627], ["Sm", 0.5565, 0.9003, 0.8035], ["Sm", 0.3362, 0.9285, 0.7406], ["O", 0.0578, 0.1389, 0.7242], ["O", 0.5273, 0.1123, 0.7194], ["Sm", 0.5179, 0.1575, 0.6747], ["O", 0.191, 0.4813, 0.7156], ["O", 0.1704, 0.8116, 0.9628], ["O", 0.7047, 0.9481, 0.7156], ["O", 0.2284, 0.7322, 0.7686], ["O", 0.8241, 0.6587, 0.6561], ["Sm", 0.7064, 0.1324, 0.7475], ["O", 0.0132, 0.993, 0.6597], ["O", 0.4363, 0.3103, 0.808], ["O", 0.131, 0.2829, 0.6771], ["O", 0.4141, 0.855, 0.8996], ["Al", 0.0642, 0.9283, 0.8339], ["O", 0.107, 0.2658, 0.913], ["O", 0.6183, 0.7442, 0.8785], ["O", 0.4799, 0.4751, 0.6498], ["O", 0.4716, 0.0297, 0.9588], ["Sm", 0.6014, 0.9928, 0.9277], ["Sm", 0.3407, 0.4726, 0.6823], ["O", 0.6579, 0.542, 0.7613], ["Sm", 0.9404, 0.0673, 0.9284], ["O", 0.3605, 0.7782, 0.7131], ["Sm", 0.6939, 0.4342, 0.8058], ["Sm", 0.1146, 0.3952, 0.8696], ["O", 0.7901, 0.5708, 0.9139], ["O", 0.8972, 0.2596, 0.7148], ["O", 0.4154, 0.3245, 0.7022], ["Sm", 0.316, 0.6071, 0.7547], ["Sm", 0.1321, 0.6958, 0.8118], ["O", 0.5151, 0.5058, 0.9576], ["Sm", 0.8622, 0.3885, 0.6817], ["Al", 0.2703, 0.318, 0.805], ["O", 0.5428, 0.6364, 0.7055], ["Sm", 0.9884, 0.7994, 0.687], ["O", 0.1214, 0.9054, 0.7979], ["Sm", 0.64, 0.5164, 0.6808], ["Sm", 0.8695, 0.0595, 0.6821], ["O", 0.1442, 0.8205, 0.9076], ["Sm", 0.1998, 0.6621, 0.9281], ["Sm", 0.9639, 0.7591, 0.9381], ["O", 0.6741, 0.3499, 0.6536], ["O", 0.6719, 0.2223, 0.9086], ["Sm", 0.8648, 0.5719, 0.7474], ["O", 0.0086, 0.539, 0.9592], ["O", 0.695, 0.9767, 0.8419], ["O", 0.5021, 0.9764, 0.6545], ["O", 0.2598, 0.3485, 0.8433], ["O", 0.3515, 0.6512, 0.6557], ["O", 0.649, 0.8498, 0.9531], ["Sm", 0.3985, 0.2759, 0.8624], ["O", 0.1526, 0.8105, 0.6564], ["O", 0.7976, 0.7177, 0.9656], ["Sm", 0.5487, 0.3196, 0.9299], ["O", 0.1748, 0.952, 0.7139], ["O", 0.523, 0.7353, 0.774], ["O", 0.2983, 0.5917, 0.9602], ["O", 0.9219, 0.2693, 0.8441], ["Sm", 0.0924, 0.0146, 0.7586], ["Sm", 0.655, 0.6717, 0.9233], ["O", 0.8378, 0.1622, 0.9568], ["O", 0.053, 0.9921, 0.9581], ["O", 0.4702, 0.426, 0.9012], ["O", 0.7119, 0.8719, 0.655], ["O", 0.1933, 0.5882, 0.8446], ["O", 0.2744, 0.4286, 0.778], ["O", 0.9902, 0.6094, 0.7053], ["O", 0.9122, 0.5774, 0.7936], ["O", 0.9175, 0.9428, 0.8447], ["O", 0.8919, 0.787, 0.7334], ["Al", 0.0734, 0.301, 0.7142], ["O", 0.868, 0.8615, 0.9062], ["Sm", 0.3103, 0.42, 0.9327], ["Sm", 0.4088, 0.7095, 0.8664], ["Sm", 0.2967, 0.9375, 0.8723], ["O", 0.3724, 0.1299, 0.9015], ["O", 0.2294, 0.064, 0.846], ["O", 0.3483, 0.2234, 0.96], ["Sm", 0.8632, 0.3559, 0.9348], ["Sm", 0.9104, 0.1064, 0.8172], ["Sm", 0.5175, 0.3128, 0.7442], ["O", 0.0076, 0.4904, 0.8991], ["O", 0.769, 0.0293, 0.7799], ["O", 0.7495, 0.4205, 0.8506]]}, "structure_after_r2scan": {"lattice_angstrom": [[9.567, 5.524, 0.0], [-9.567, 5.524, 0.0], [0.0, 0.0, 45.655]], "sites_fractional": [["Ga", 0.0064, 0.5027, 0.6126], ["Ga", 0.1647, 0.8343, 0.6153], ["Ga", 0.9983, 0.9955, 0.6158], ["Ga", 0.1624, 0.3304, 0.6079], ["Ga", 0.3366, 0.6687, 0.6144], ["Ga", 0.3363, 0.1651, 0.6121], ["Ga", 0.4986, 0.4982, 0.6118], ["Ga", 0.6698, 0.8339, 0.6158], ["Ga", 0.4975, 0.9979, 0.6141], ["Ga", 0.6654, 0.3344, 0.6124], ["Ga", 0.8308, 0.6634, 0.6148], ["Ga", 0.8267, 0.1672, 0.6134], ["N", 0.1716, 0.6709, 0.6], ["N", 0.3304, 0.9955, 0.5994], ["N", 0.1646, 0.1638, 0.6007], ["N", 0.3293, 0.4987, 0.5996], ["N", 0.5033, 0.833, 0.6005], ["N", 0.4994, 0.3331, 0.5984], ["N", 0.6662, 0.6668, 0.6001], ["N", 0.836, 0.0028, 0.601], ["N", 0.6618, 0.1659, 0.5992], ["N", 0.8368, 0.5002, 0.6], ["N", 0.997, 0.8315, 0.6006], ["N", 0.997, 0.3307, 0.599], ["Ga", 0.168, 0.6684, 0.5577], ["Ga", 0.333, 0.9982, 0.5575], ["Ga", 0.1659, 0.1644, 0.5572], ["Ga", 0.3338, 0.5015, 0.5567], ["Ga", 0.5011, 0.8337, 0.5581], ["Ga", 0.5003, 0.3332, 0.5567], ["Ga", 0.6676, 0.6679, 0.5578], ["Ga", 0.8337, 0.0, 0.5583], ["Ga", 0.6654, 0.1662, 0.5572], ["Ga", 0.8337, 0.5006, 0.5576], ["Ga", 0.9997, 0.8329, 0.5581], ["Ga", 0.9981, 0.3328, 0.5565], ["N", 0.0, 0.5, 0.5436], ["N", 0.1667, 0.8333, 0.5436], ["N", 0.0, 0.0, 0.5436], ["N", 0.1667, 0.3333, 0.5436], ["N", 0.3333, 0.6667, 0.5436], ["N", 0.3333, 0.1667, 0.5436], ["N", 0.5, 0.5, 0.5436], ["N", 0.6667, 0.8333, 0.5436], ["N", 0.5, 0.0, 0.5436], ["N", 0.6667, 0.3333, 0.5436], ["N", 0.8333, 0.6667, 0.5436], ["N", 0.8333, 0.1667, 0.5436], ["Ga", 0.0, 0.5, 0.5008], ["Ga", 0.1667, 0.8333, 0.5008], ["Ga", 0.0, 0.0, 0.5008], ["Ga", 0.1667, 0.3333, 0.5008], ["Ga", 0.3333, 0.6667, 0.5008], ["Ga", 0.3333, 0.1667, 0.5008], ["Ga", 0.5, 0.5, 0.5008], ["Ga", 0.6667, 0.8333, 0.5008], ["Ga", 0.5, 0.0, 0.5008], ["Ga", 0.6667, 0.3333, 0.5008], ["Ga", 0.8333, 0.6667, 0.5008], ["Ga", 0.8333, 0.1667, 0.5008], ["N", 0.1667, 0.6667, 0.4868], ["N", 0.3333, 1.0, 0.4868], ["N", 0.1667, 0.1667, 0.4868], ["N", 0.3333, 0.5, 0.4868], ["N", 0.5, 0.8333, 0.4868], ["N", 0.5, 0.3333, 0.4868], ["N", 0.6667, 0.6667, 0.4868], ["N", 0.8333, 1.0, 0.4868], ["N", 0.6667, 0.1667, 0.4868], ["N", 0.8333, 0.5, 0.4868], ["N", 0.0, 0.8333, 0.4868], ["N", 1.0, 0.3333, 0.4868], ["Ga", 0.1667, 0.6667, 0.4439], ["Ga", 0.3333, 1.0, 0.4439], ["Ga", 0.1667, 0.1667, 0.4439], ["Ga", 0.3333, 0.5, 0.4439], ["Ga", 0.5, 0.8333, 0.4439], ["Ga", 0.5, 0.3333, 0.4439], ["Ga", 0.6667, 0.6667, 0.4439], ["Ga", 0.8333, 1.0, 0.4439], ["Ga", 0.6667, 0.1667, 0.4439], ["Ga", 0.8333, 0.5, 0.4439], ["Ga", 0.0, 0.8333, 0.4439], ["Ga", 1.0, 0.3333, 0.4439], ["N", 0.0, 0.5, 0.4299], ["N", 0.1667, 0.8333, 0.4299], ["N", 0.0, 0.0, 0.4299], ["N", 0.1667, 0.3333, 0.4299], ["N", 0.3333, 0.6667, 0.4299], ["N", 0.3333, 0.1667, 0.4299], ["N", 0.5, 0.5, 0.4299], ["N", 0.6667, 0.8333, 0.4299], ["N", 0.5, 0.0, 0.4299], ["N", 0.6667, 0.3333, 0.4299], ["N", 0.8333, 0.6667, 0.4299], ["N", 0.8333, 0.1667, 0.4299], ["Ga", 0.0, 0.5, 0.387], ["Ga", 0.1667, 0.8333, 0.387], ["Ga", 0.0, 0.0, 0.387], ["Ga", 0.1667, 0.3333, 0.387], ["Ga", 0.3333, 0.6667, 0.387], ["Ga", 0.3333, 0.1667, 0.387], ["Ga", 0.5, 0.5, 0.387], ["Ga", 0.6667, 0.8333, 0.387], ["Ga", 0.5, 0.0, 0.387], ["Ga", 0.6667, 0.3333, 0.387], ["Ga", 0.8333, 0.6667, 0.387], ["Ga", 0.8333, 0.1667, 0.387], ["N", 0.1667, 0.6667, 0.373], ["N", 0.3333, 1.0, 0.373], ["N", 0.1667, 0.1667, 0.373], ["N", 0.3333, 0.5, 0.373], ["N", 0.5, 0.8333, 0.373], ["N", 0.5, 0.3333, 0.373], ["N", 0.6667, 0.6667, 0.373], ["N", 0.8333, 1.0, 0.373], ["N", 0.6667, 0.1667, 0.373], ["N", 0.8333, 0.5, 0.373], ["N", 0.0, 0.8333, 0.373], ["N", 1.0, 0.3333, 0.373], ["H", 0.3333, 1.0, 0.3506], ["H", 0.1667, 0.1667, 0.3506], ["H", 0.3333, 0.5, 0.3506], ["H", 0.5, 0.8333, 0.3506], ["H", 0.6667, 0.6667, 0.3506], ["H", 0.6667, 0.1667, 0.3506], ["H", 0.8333, 0.5, 0.3506], ["H", 0.0, 0.8333, 0.3506], ["H", 1.0, 0.3333, 0.3506], ["Ga", 0.0012, 0.5123, 0.9999], ["Ga", 0.1733, 0.8305, 0.0041], ["Ga", 0.0056, 0.9928, 0.9993], ["Ga", 0.1632, 0.335, 0.0085], ["Ga", 0.3317, 0.6597, 0.999], ["Ga", 0.3382, 0.1822, 0.001], ["Ga", 0.5048, 0.5005, 0.0002], ["Ga", 0.6688, 0.8284, 0.9945], ["Ga", 0.495, 0.0055, 0.0], ["Ga", 0.6759, 0.3346, 0.0022], ["Ga", 0.82, 0.6712, 0.0045], ["Ga", 0.8282, 0.1583, 0.9988], ["N", 0.1712, 0.6627, 0.0162], ["N", 0.3315, 0.0092, 0.015], ["N", 0.1639, 0.1671, 0.0148], ["N", 0.3354, 0.4961, 0.0153], ["N", 0.4981, 0.8344, 0.0113], ["N", 0.5084, 0.3371, 0.0151], ["N", 0.6539, 0.6683, 0.0169], ["N", 0.8365, 0.995, 0.012], ["N", 0.6682, 0.1625, 0.015], ["N", 0.8355, 0.5091, 0.0155], ["N", 0.0029, 0.8299, 0.0155], ["N", 0.9939, 0.335, 0.0125], ["Ga", 0.1676, 0.6657, 0.0577], ["Ga", 0.3341, 0.0017, 0.0572], ["Ga", 0.1661, 0.1644, 0.0578], ["Ga", 0.3363, 0.5021, 0.0578], ["Ga", 0.5006, 0.8335, 0.0549], ["Ga", 0.5015, 0.3344, 0.0571], ["Ga", 0.6642, 0.6676, 0.058], ["Ga", 0.8326, 0.9976, 0.0553], ["Ga", 0.6664, 0.1653, 0.057], ["Ga", 0.8337, 0.5015, 0.0574], ["Ga", 0.0006, 0.8331, 0.0575], ["Ga", 0.9963, 0.3334, 0.0571], ["N", 0.0, 0.5, 0.0709], ["N", 0.1667, 0.8333, 0.0709], ["N", 0.0, 0.0, 0.0709], ["N", 0.1667, 0.3333, 0.0709], ["N", 0.3333, 0.6667, 0.0709], ["N", 0.3333, 0.1667, 0.0709], ["N", 0.5, 0.5, 0.0709], ["N", 0.6667, 0.8333, 0.0709], ["N", 0.5, 0.0, 0.0709], ["N", 0.6667, 0.3333, 0.0709], ["N", 0.8333, 0.6667, 0.0709], ["N", 0.8333, 0.1667, 0.0709], ["Ga", 0.0, 0.5, 0.1138], ["Ga", 0.1667, 0.8333, 0.1138], ["Ga", 0.0, 0.0, 0.1138], ["Ga", 0.1667, 0.3333, 0.1138], ["Ga", 0.3333, 0.6667, 0.1138], ["Ga", 0.3333, 0.1667, 0.1138], ["Ga", 0.5, 0.5, 0.1138], ["Ga", 0.6667, 0.8333, 0.1138], ["Ga", 0.5, 0.0, 0.1138], ["Ga", 0.6667, 0.3333, 0.1138], ["Ga", 0.8333, 0.6667, 0.1138], ["Ga", 0.8333, 0.1667, 0.1138], ["N", 0.1667, 0.6667, 0.1278], ["N", 0.3333, 1.0, 0.1278], ["N", 0.1667, 0.1667, 0.1278], ["N", 0.3333, 0.5, 0.1278], ["N", 0.5, 0.8333, 0.1278], ["N", 0.5, 0.3333, 0.1278], ["N", 0.6667, 0.6667, 0.1278], ["N", 0.8333, 1.0, 0.1278], ["N", 0.6667, 0.1667, 0.1278], ["N", 0.8333, 0.5, 0.1278], ["N", 0.0, 0.8333, 0.1278], ["N", 1.0, 0.3333, 0.1278], ["Ga", 0.1667, 0.6667, 0.1707], ["Ga", 0.3333, 1.0, 0.1707], ["Ga", 0.1667, 0.1667, 0.1707], ["Ga", 0.3333, 0.5, 0.1707], ["Ga", 0.5, 0.8333, 0.1707], ["Ga", 0.5, 0.3333, 0.1707], ["Ga", 0.6667, 0.6667, 0.1707], ["Ga", 0.8333, 1.0, 0.1707], ["Ga", 0.6667, 0.1667, 0.1707], ["Ga", 0.8333, 0.5, 0.1707], ["Ga", 0.0, 0.8333, 0.1707], ["Ga", 1.0, 0.3333, 0.1707], ["N", 0.0, 0.5, 0.1847], ["N", 0.1667, 0.8333, 0.1847], ["N", 0.0, 0.0, 0.1847], ["N", 0.1667, 0.3333, 0.1847], ["N", 0.3333, 0.6667, 0.1847], ["N", 0.3333, 0.1667, 0.1847], ["N", 0.5, 0.5, 0.1847], ["N", 0.6667, 0.8333, 0.1847], ["N", 0.5, 0.0, 0.1847], ["N", 0.6667, 0.3333, 0.1847], ["N", 0.8333, 0.6667, 0.1847], ["N", 0.8333, 0.1667, 0.1847], ["Ga", 0.0, 0.5, 0.2275], ["Ga", 0.1667, 0.8333, 0.2275], ["Ga", 0.0, 0.0, 0.2275], ["Ga", 0.1667, 0.3333, 0.2275], ["Ga", 0.3333, 0.6667, 0.2275], ["Ga", 0.3333, 0.1667, 0.2275], ["Ga", 0.5, 0.5, 0.2275], ["Ga", 0.6667, 0.8333, 0.2275], ["Ga", 0.5, 0.0, 0.2275], ["Ga", 0.6667, 0.3333, 0.2275], ["Ga", 0.8333, 0.6667, 0.2275], ["Ga", 0.8333, 0.1667, 0.2275], ["N", 0.1667, 0.6667, 0.2416], ["N", 0.3333, 1.0, 0.2416], ["N", 0.1667, 0.1667, 0.2416], ["N", 0.3333, 0.5, 0.2416], ["N", 0.5, 0.8333, 0.2416], ["N", 0.5, 0.3333, 0.2416], ["N", 0.6667, 0.6667, 0.2416], ["N", 0.8333, 1.0, 0.2416], ["N", 0.6667, 0.1667, 0.2416], ["N", 0.8333, 0.5, 0.2416], ["N", 0.0, 0.8333, 0.2416], ["N", 1.0, 0.3333, 0.2416], ["H", 0.3333, 1.0, 0.2639], ["H", 0.1667, 0.1667, 0.2639], ["H", 0.3333, 0.5, 0.2639], ["H", 0.5, 0.8333, 0.2639], ["H", 0.6667, 0.6667, 0.2639], ["H", 0.6667, 0.1667, 0.2639], ["H", 0.8333, 0.5, 0.2639], ["H", 0.0, 0.8333, 0.2639], ["H", 1.0, 0.3333, 0.2639], ["Sm", 0.1972, 0.13, 0.6868], ["Sm", 0.3762, 0.0764, 0.8045], ["O", 0.2953, 0.5565, 0.9], ["O", 0.721, 0.3424, 0.9644], ["O", 0.3708, 0.8777, 0.8347], ["O", 0.6765, 0.3775, 0.7109], ["Sm", 0.6845, 0.762, 0.7492], ["O", 0.687, 0.3022, 0.7679], ["O", 0.7692, 0.0219, 0.8955], ["O", 0.106, 0.1325, 0.8002], ["Al", 0.7744, 0.8934, 0.8709], ["O", 0.0379, 0.4946, 0.6514], ["O", 0.8131, 0.1856, 0.6528], ["Sm", 0.8836, 0.6231, 0.878], ["O", 0.0605, 0.7974, 0.8502], ["Sm", 0.2727, 0.0207, 0.9419], ["O", 0.3185, 0.113, 0.7572], ["O", 0.3353, 0.1498, 0.6511], ["O", 0.5545, 0.1929, 0.8362], ["Sm", 0.5253, 0.8555, 0.685], ["Sm", 0.1708, 0.6705, 0.6813], ["O", 0.4992, 0.0075, 0.7749], ["Sm", 0.701, 0.1631, 0.8634], ["Sm", 0.5357, 0.8748, 0.8039], ["Sm", 0.3274, 0.9106, 0.741], ["O", 0.0425, 0.1296, 0.7243], ["O", 0.5229, 0.0361, 0.7136], ["Sm", 0.5058, 0.1746, 0.6805], ["O", 0.1598, 0.4638, 0.7181], ["O", 0.1922, 0.8154, 0.9649], ["O", 0.7096, 0.9319, 0.7159], ["O", 0.2494, 0.7299, 0.7734], ["O", 0.8132, 0.6474, 0.6546], ["Sm", 0.6969, 0.1215, 0.7467], ["O", 0.0027, 0.988, 0.6568], ["O", 0.4316, 0.3105, 0.8053], ["O", 0.1131, 0.277, 0.6768], ["O", 0.409, 0.8546, 0.9017], ["Al", 0.0757, 0.9501, 0.8317], ["O", 0.0715, 0.2782, 0.9177], ["O", 0.6224, 0.728, 0.8757], ["O", 0.4739, 0.4815, 0.6508], ["O", 0.4775, 0.0493, 0.9615], ["Sm", 0.5996, 0.9973, 0.9304], ["Sm", 0.3256, 0.4822, 0.6833], ["O", 0.6631, 0.5452, 0.7664], ["Sm", 0.9328, 0.0494, 0.9293], ["O", 0.3419, 0.7405, 0.715], ["Sm", 0.6852, 0.4159, 0.8091], ["Sm", 0.1104, 0.3997, 0.8687], ["O", 0.7712, 0.554, 0.9214], ["O", 0.8795, 0.2469, 0.7133], ["O", 0.398, 0.3176, 0.7018], ["Sm", 0.3133, 0.5868, 0.7548], ["Sm", 0.1235, 0.6913, 0.8136], ["O", 0.5182, 0.506, 0.9606], ["Sm", 0.8512, 0.381, 0.6792], ["Al", 0.263, 0.3011, 0.8054], ["O", 0.5156, 0.6067, 0.715], ["Sm", 0.9663, 0.7956, 0.6874], ["O", 0.1235, 0.9004, 0.7975], ["Sm", 0.6307, 0.5197, 0.6836], ["Sm", 0.8597, 0.0523, 0.6799], ["O", 0.1309, 0.8272, 0.9103], ["Sm", 0.2066, 0.6691, 0.927], ["Sm", 0.9621, 0.7328, 0.9453], ["O", 0.6615, 0.3472, 0.6524], ["O", 0.6846, 0.2235, 0.9093], ["Sm", 0.8431, 0.5323, 0.7486], ["O", 0.0065, 0.5468, 0.9603], ["O", 0.6892, 0.9609, 0.8422], ["O", 0.4939, 0.9959, 0.6538], ["O", 0.261, 0.3519, 0.8421], ["O", 0.3485, 0.6645, 0.6548], ["O", 0.64, 0.8451, 0.9546], ["Sm", 0.4334, 0.3075, 0.862], ["O", 0.1411, 0.8183, 0.655], ["O", 0.7991, 0.7427, 0.9692], ["Sm", 0.5668, 0.3297, 0.9318], ["O", 0.1685, 0.9386, 0.7129], ["O", 0.5096, 0.6941, 0.7808], ["O", 0.2942, 0.5879, 0.9616], ["O", 0.907, 0.2711, 0.8422], ["Sm", 0.0795, 0.9965, 0.7571], ["Sm", 0.645, 0.6699, 0.9244], ["O", 0.8293, 0.1434, 0.9583], ["O", 0.0569, 0.9886, 0.9602], ["O", 0.4682, 0.4344, 0.9041], ["O", 0.6919, 0.854, 0.6554], ["O", 0.2128, 0.5884, 0.8416], ["O", 0.2815, 0.3804, 0.7708], ["O", 0.9657, 0.5981, 0.7038], ["O", 0.912, 0.5492, 0.7954], ["O", 0.9213, 0.9471, 0.8448], ["O", 0.8908, 0.7795, 0.7355], ["Al", 0.0539, 0.2876, 0.7137], ["O", 0.8646, 0.8381, 0.9038], ["Sm", 0.3032, 0.4119, 0.9355], ["Sm", 0.4175, 0.7138, 0.8661], ["Sm", 0.2803, 0.9359, 0.8736], ["O", 0.389, 0.142, 0.9006], ["O", 0.2436, 0.0799, 0.8449], ["O", 0.3405, 0.2307, 0.9615], ["Sm", 0.8879, 0.3517, 0.9333], ["Sm", 0.8986, 0.0993, 0.8153], ["Sm", 0.4636, 0.3493, 0.7512], ["O", 0.0069, 0.5166, 0.8964], ["O", 0.7551, 0.9877, 0.7779], ["O", 0.6934, 0.4595, 0.8573]]}, "definitions": "The barrier for holes is the channel's valence edge less the insulator's, and that for electrons is the insulator's conduction edge less the channel's. By our own rule, the glass's valence edge passes over one filled level for every 20 anions, which in oxides usually puts it 0.2 to 0.7 eV under the highest, and with nitrogen can put it further. Its conduction edge passes over up to as many empty levels that are spread over fewer than ten atoms.", "run_times": ["r²SCAN and HSE06 on the channel's crystal in our DFT code (4 atoms): 11 s on 16 vCPUs (Intel Xeon).", "melt, quench and vibrations of the glass with PET-MAD, 6 runs (100 atoms): 1,375 to 1,920 s each on 4 vCPUs (AMD EPYC).", "r²SCAN relaxation of the glass in our DFT code, 6 runs (100 atoms): 152 to 867 s each on 16 vCPUs (AMD EPYC).", "levels of the glass in our DFT code, once with HSE06 and twice with dielectric-dependent PBE0, 6 runs (100 atoms): 236 to 836 s each on 16 vCPUs (AMD EPYC, Intel Xeon).", "melt and quench of the insulator on the channel with PET-MAD, 10 runs (277 atoms): 708 to 2,020 s each on 16 vCPUs (AMD EPYC, Intel Xeon).", "r²SCAN relaxation of the stack in our DFT code, 10 runs (367 atoms): 465 to 1,003 s each on 16 vCPUs (AMD EPYC, Intel Xeon)."]}